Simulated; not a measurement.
{"material": "amorphous SiO₂/largely crystalline HfO₂ with an oxide layer of 75% Ca and 25% Ti", "family": "dipole layers between amorphous silica and largely crystalline hafnia", "design": {"dopant": "Ti", "codopant": "Ca", "share": 75}, "added_cations_1e14_per_cm2": {"Ca": 5.44, "Ti": 1.81}, "method": "Learned potentials made this structure. NEP89 quenched the two films, and PET-MAD relaxed them, and then, with every mass set to 25 u, melted the middle of the stack at 5000 K, held it at 3200 K for 4.5 ps, cooled it to 1400 K in 9 ps and then to 100 K, and relaxed it. r²SCAN at 500 eV (PAW, Γ point, dipole correction) then relaxed it for up to 12 steps, towards 0.12 eV/Å. Atoms tagged 0 stayed where the potentials put them, and those tagged 2 moved as one body. The undoped stacks' and crystalline oxides' values were calculated beforehand in the DFT code, with the same PAW files. A threshold shift is the vacuum step of a blank, which is the same stack with a layer of HfO₂, less this stack's.", "check_against_measurements": "This method missed its check: for six elements, differences between mean shifts were 0.32 V off, where 0.25 was allowed and predicting no change gives 0.44. That supports a large change's direction, and not its size. The other quantities are unchecked. No measured shift was compared for Ca. Measured with Ti alone, in other stacks: about +0.25 V for 1 nm of its oxide (Maeng et al., Applied Physics Letters 96, 082905, 2010).", "limits": "There is no silicon channel, gate metal or fixed charge, and the layer was put at the interface by hand. The potentials have no explicit long-range electrostatics. PET-MAD's energies favour large dipoles more than r²SCAN's do, so it probably exaggerates differences between layers. The slab's free faces can set its gap. The melt's height is fixed by an assumed volume for each oxide, which the added thickness mostly repeats.", "note": "This is one small glass. Its step scatters from glass to glass by 0.6 to 1.2 V, depending on the layer, so only the mean of many is a prediction. A state's shares are as the DFT code divides it among the atoms, and another division would give other shares.", "zero_of_the_shifts": "The blank only adds HfO₂ to HfO₂, which should shift nothing, yet its vacuum step lies 0.26 ± 0.05 V from that of the stack with no layer, for an unknown cause. So the zero of these shifts is unsure by about that much, and those from the blank were mostly more negative than the measured ones.", "threshold_shift_of_all_cells_V": {"mean": -0.563, "standard_error": 0.072, "cells": 128, "mean_from_the_stack_with_no_layer": -0.298}, "r2SCAN": {"vacuum_step_hafnia_less_silica_eV": -1.176, "slab_gap_eV": 2.99, "highest_filled_state_shares": {"Si": 0.03, "O": 0.93, "Hf": 0.01, "Ca": 0.02, "Ti": 0.0}, "lowest_empty_state_shares": {"Si": 0.0, "O": 0.2, "Hf": 0.04, "Ca": 0.01, "Ti": 0.75}, "threshold_shift_V": -0.845, "largest_force_left_eV_per_angstrom": 0.116, "dopants": {"Ca": {"effective_coordination_number": 4.9, "oxygen_bond_angstrom": 2.359, "share_of_its_oxygens_on_Si": 0.46, "share_of_its_oxygens_on_Hf": 0.67}, "Ti": {"effective_coordination_number": 4.74, "oxygen_bond_angstrom": 1.885, "share_of_its_oxygens_on_Si": 0.2, "share_of_its_oxygens_on_Hf": 0.7}}, "Si_O_Si_bridges": 41, "oxygens_on_one_Si": 14, "O_O_bonds": 0}, "structure_from_the_learned_potentials": {"cell_angstrom": [10.5, 10.5, 29.0], "elements": "Si O O Si O O Si O O O O O O O O O O O Si Si O Si O O O O Si Si O O Si O O Si Si O Si O Si Si O O O O Si Si O O O O O O O Si Si O O O Si Si Si O O Si O O O Si O O O Si O Hf Hf O Hf O O O Hf O O Hf O O O O O O Hf Hf Hf O O O O Hf O Hf Hf O O Hf Hf O O Hf O Hf Hf O Hf O Hf O Hf O O O O O Hf O O Hf O O O Hf O O O O O O O O O O O Hf O Hf O O Ca Ca O Ca O Ca O Ca Ti Ti O O O Ca O O", "tags": "110110010111001001101111011001000100010100000111100100100011011010001010111222122112212221121211222211121221122221121111221122121121211221221112111111111111111111", "positions_angstrom": [[1.546, 9.315, 16.293], [3.491, 6.719, 9.996], [6.627, 9.704, 5.641], [9.293, 0.618, 11.165], [6.313, 4.978, 15.149], [6.718, 4.893, 7.835], [4.509, 2.993, 8.548], [5.864, 2.968, 9.498], [7.6, 8.615, 7.932], [9.382, 0.956, 15.188], [2.556, 2.207, 17.795], [5.019, 0.039, 12.581], [5.556, 5.339, 5.497], [1.045, 4.351, 6.158], [4.24, 9.863, 10.122], [8.348, 3.036, 8.498], [1.243, 9.675, 5.772], [7.472, 4.92, 10.242], [8.794, 5.837, 10.481], [0.204, 8.68, 6.548], [5.28, 6.151, 11.99], [4.873, 9.364, 11.533], [2.835, 10.226, 16.767], [3.789, 8.241, 12.127], [4.457, 6.346, 7.617], [10.25, 1.878, 10.57], [3.753, 6.714, 11.568], [7.862, 9.688, 6.717], [9.864, 2.401, 6.461], [9.157, 7.12, 9.552], [4.021, 10.445, 8.657], [7.293, 3.114, 6.05], [2.915, 6.08, 5.524], [0.408, 3.298, 10.102], [3.371, 5.82, 8.68], [4.822, 3.277, 6.968], [7.117, 3.914, 9.078], [7.797, 1.073, 11.259], [1.555, 5.878, 6.414], [6.635, 7.185, 12.16], [3.652, 4.265, 9.097], [3.831, 10.454, 5.537], [1.917, 5.953, 7.995], [3.85, 1.557, 8.747], [6.113, 4.17, 6.496], [9.864, 10.193, 14.228], [6.24, 8.456, 11.216], [9.972, 4.703, 10.398], [5.021, 8.102, 15.72], [1.891, 1.73, 6.39], [5.171, 9.845, 7.676], [9.962, 0.136, 12.639], [8.015, 0.734, 7.206], [0.844, 2.901, 6.894], [6.734, 5.754, 16.456], [9.223, 9.119, 6.04], [2.683, 10.059, 7.822], [0.941, 3.118, 8.508], [2.024, 4.325, 12.553], [9.206, 8.662, 8.961], [2.395, 0.167, 6.335], [0.81, 4.202, 13.606], [6.553, 7.597, 13.691], [8.362, 2.306, 7.027], [9.324, 9.786, 10.117], [4.749, 7.971, 5.618], [0.517, 7.113, 6.156], [4.431, 6.442, 6.003], [8.153, 6.49, 11.902], [0.293, 8.938, 8.155], [1.665, 3.669, 11.085], [5.069, 9.499, 6.076], [7.853, 2.903, 13.545], [9.086, 3.753, 18.047], [7.557, 2.094, 15.264], [3.7, 9.131, 21.683], [4.818, 7.383, 21.972], [6.183, 0.38, 23.444], [2.715, 8.262, 18.981], [3.699, 5.636, 21.684], [4.816, 0.382, 21.969], [10.387, 5.355, 17.815], [2.323, 3.845, 19.63], [7.481, 9.125, 23.073], [3.7, 2.134, 21.682], [0.329, 9.403, 17.486], [8.951, 5.629, 21.684], [6.227, 2.126, 21.486], [8.626, 0.376, 23.495], [7.884, 9.302, 17.464], [8.987, 0.392, 18.068], [2.233, 9.13, 23.077], [1.171, 5.55, 19.323], [3.376, 3.884, 23.496], [0.116, 7.396, 19.754], [5.085, 3.986, 19.656], [8.625, 3.874, 23.494], [4.815, 3.885, 21.97], [8.63, 7.378, 23.501], [7.478, 2.125, 23.07], [6.441, 2.108, 19.338], [7.633, 7.351, 19.338], [2.862, 5.806, 18.192], [2.23, 2.132, 23.072], [6.458, 9.045, 19.33], [0.934, 3.882, 23.446], [8.952, 9.125, 21.683], [1.159, 9.19, 19.461], [5.439, 6.102, 17.482], [10.07, 7.377, 21.975], [10.066, 3.877, 21.97], [0.981, 9.121, 21.493], [7.481, 5.626, 23.073], [10.26, 0.345, 19.766], [3.874, 7.621, 17.5], [3.382, 7.384, 23.503], [1.208, 2.14, 19.35], [7.589, 0.338, 19.544], [2.583, 5.924, 12.362], [5.024, 0.486, 19.872], [6.229, 9.124, 21.489], [6.188, 7.378, 23.446], [3.693, 3.881, 18.075], [3.483, 3.751, 13.061], [6.184, 3.88, 23.444], [2.23, 5.633, 23.076], [2.385, 0.414, 19.519], [0.977, 2.126, 21.488], [7.549, 5.058, 17.674], [7.079, 8.731, 15.366], [6.228, 5.628, 21.488], [6.739, 0.157, 15.223], [0.978, 5.626, 21.49], [10.342, 3.814, 19.821], [2.745, 1.747, 14.882], [3.376, 0.384, 23.494], [8.95, 2.125, 21.68], [10.354, 2.055, 17.803], [0.939, 7.377, 23.451], [0.935, 0.382, 23.445], [9.019, 3.582, 15.932], [6.465, 5.695, 19.414], [5.151, 7.334, 19.823], [10.066, 0.376, 21.971], [2.196, 7.832, 16.242], [8.908, 8.937, 14.49], [0.655, 2.498, 15.51], [6.192, 2.028, 12.234], [4.98, 9.386, 17.992], [4.407, 0.043, 14.813], [7.748, 1.97, 17.587], [8.932, 4.752, 14.006], [7.783, 6.933, 16.103], [9.265, 7.37, 17.755], [3.885, 3.05, 14.735], [3.822, 0.552, 18.287], [0.873, 9.842, 14.892], [5.483, 2.228, 14.649], [3.644, 4.299, 16.053], [4.587, 6.266, 14.42], [7.658, 3.727, 19.624], [4.991, 2.03, 17.863]]}, "structure_after_r2SCAN": {"cell_angstrom": [10.5, 10.5, 29.0], "elements": "Si O O Si O O Si O O O O O O O O O O O Si Si O Si O O O O Si Si O O Si O O Si Si O Si O Si Si O O O O Si Si O O O O O O O Si Si O O O Si Si Si O O Si O O O Si O O O Si O Hf Hf O Hf O O O Hf O O Hf O O O O O O Hf Hf Hf O O O O Hf O Hf Hf O O Hf Hf O O Hf O Hf Hf O Hf O Hf O Hf O O O O O Hf O O Hf O O O Hf O O O O O O O O O O O Hf O Hf O O Ca Ca O Ca O Ca O Ca Ti Ti O O O Ca O O", "tags": "110110010111001001101111011001000100010100000111100100100011011010001010111222122112212221121211222211121221122221121111221122121121211221221112111111111111111111", "positions_angstrom": [[1.8, 9.32, 16.005], [3.498, 6.745, 9.974], [6.627, 9.704, 5.641], [9.312, 0.626, 11.083], [6.471, 5.015, 14.774], [6.718, 4.893, 7.835], [4.509, 2.993, 8.548], [5.863, 2.979, 9.499], [7.6, 8.615, 7.932], [9.594, 0.869, 15.17], [2.76, 2.29, 17.468], [5.172, 0.05, 12.456], [5.556, 5.339, 5.497], [1.045, 4.351, 6.158], [4.226, 9.832, 10.101], [8.348, 3.036, 8.498], [1.243, 9.675, 5.772], [7.522, 4.91, 10.229], [8.85, 5.831, 10.416], [0.204, 8.68, 6.548], [5.412, 6.148, 11.863], [4.977, 9.352, 11.452], [3.04, 10.266, 16.51], [3.934, 8.221, 12.118], [4.457, 6.346, 7.617], [10.299, 1.88, 10.544], [3.877, 6.711, 11.517], [7.862, 9.688, 6.717], [9.864, 2.401, 6.461], [9.193, 7.084, 9.452], [4.021, 10.445, 8.657], [7.293, 3.114, 6.05], [2.915, 6.08, 5.524], [0.449, 3.293, 10.084], [3.371, 5.82, 8.68], [4.822, 3.277, 6.968], [7.117, 3.914, 9.078], [7.819, 1.086, 11.059], [1.555, 5.878, 6.414], [6.734, 7.204, 12.025], [3.652, 4.265, 9.097], [3.831, 10.454, 5.537], [1.917, 5.953, 7.995], [3.85, 1.557, 8.747], [6.113, 4.17, 6.496], [10.045, 10.161, 14.11], [6.319, 8.446, 11.045], [10.024, 4.697, 10.402], [5.223, 8.172, 15.558], [1.891, 1.73, 6.39], [5.171, 9.845, 7.676], [9.979, 0.171, 12.553], [8.015, 0.734, 7.206], [0.844, 2.901, 6.894], [6.903, 5.717, 16.119], [9.223, 9.119, 6.04], [2.683, 10.059, 7.822], [0.941, 3.118, 8.508], [2.242, 4.265, 12.426], [9.212, 8.65, 8.933], [2.395, 0.167, 6.335], [1.082, 4.108, 13.522], [6.654, 7.702, 13.519], [8.362, 2.306, 7.027], [9.352, 9.752, 10.097], [4.749, 7.971, 5.618], [0.517, 7.113, 6.156], [4.431, 6.442, 6.003], [8.255, 6.522, 11.816], [0.293, 8.938, 8.155], [1.749, 3.677, 10.984], [5.069, 9.499, 6.076], [8.111, 2.84, 13.294], [9.312, 3.8, 17.733], [7.778, 2.101, 15.025], [3.933, 9.193, 21.343], [5.05, 7.445, 21.632], [6.415, 0.442, 23.104], [2.947, 8.34, 18.733], [3.931, 5.699, 21.344], [5.048, 0.444, 21.629], [10.586, 5.407, 17.481], [2.55, 3.909, 19.32], [7.714, 9.188, 22.733], [3.933, 2.196, 21.342], [0.555, 9.425, 17.165], [9.183, 5.691, 21.344], [6.459, 2.188, 21.146], [8.858, 0.438, 23.155], [8.099, 9.311, 17.199], [9.226, 0.444, 17.698], [2.465, 9.192, 22.737], [1.37, 5.607, 19.003], [3.609, 3.946, 23.156], [0.334, 7.453, 19.414], [5.313, 4.026, 19.336], [8.858, 3.936, 23.154], [5.048, 3.947, 21.63], [8.862, 7.44, 23.161], [7.71, 2.187, 22.73], [6.674, 2.172, 19.01], [7.878, 7.337, 18.976], [3.068, 5.869, 17.906], [2.462, 2.194, 22.732], [6.752, 9.077, 18.995], [1.166, 3.944, 23.106], [9.184, 9.188, 21.343], [1.37, 9.257, 19.136], [5.61, 6.063, 17.154], [10.302, 7.44, 21.635], [10.298, 3.939, 21.63], [1.213, 9.183, 21.152], [7.713, 5.689, 22.733], [10.476, 0.403, 19.42], [4.134, 7.663, 17.312], [3.614, 7.446, 23.163], [1.439, 2.205, 19.031], [7.817, 0.391, 19.199], [2.762, 5.882, 12.349], [5.24, 0.609, 19.556], [6.461, 9.186, 21.148], [6.421, 7.44, 23.106], [3.903, 3.954, 17.769], [3.724, 3.637, 12.75], [6.416, 3.943, 23.104], [2.462, 5.695, 22.736], [2.601, 0.483, 19.212], [1.209, 2.188, 21.148], [7.658, 4.923, 17.305], [7.271, 8.744, 15.175], [6.46, 5.69, 21.148], [6.983, 0.168, 14.977], [1.21, 5.688, 21.15], [10.573, 3.883, 19.492], [3.012, 1.751, 14.645], [3.608, 0.446, 23.154], [9.182, 2.187, 21.34], [10.575, 2.118, 17.504], [1.171, 7.439, 23.111], [1.167, 0.444, 23.105], [9.264, 3.585, 15.628], [6.706, 5.702, 19.07], [5.381, 7.38, 19.431], [10.298, 0.438, 21.63], [2.468, 7.85, 15.966], [9.158, 8.86, 14.389], [0.946, 2.48, 15.303], [6.272, 2.073, 12.078], [5.227, 9.486, 17.736], [4.636, 0.06, 14.662], [7.966, 2.029, 17.289], [9.209, 4.692, 13.721], [7.952, 6.911, 15.862], [9.529, 7.43, 17.382], [4.125, 3.067, 14.482], [4.064, 0.614, 18.015], [1.113, 9.849, 14.609], [5.73, 2.256, 14.448], [3.802, 4.366, 15.735], [4.635, 6.347, 14.315], [7.907, 3.789, 19.35], [5.208, 2.095, 17.529]]}, "run_times": ["melt and quench of 2 cells with the learned potential PET-MAD, 64 runs (162 atoms): 3,599 to 6,695 s each on 4 vCPUs (AMD EPYC, Intel Xeon).", "r²SCAN relaxation, 128 runs (162 atoms): 122 to 796 s each on 16 vCPUs (AMD EPYC, Intel Xeon).", "HSE06 single point, 4 runs (162 atoms): 448 to 781 s each on 16 vCPUs (AMD EPYC, Intel Xeon)."]}